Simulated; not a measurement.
{"formula": "Ba2PrRuO6", "space_group": "C2/m", "property": "Bader charges", "method": {"name": "r²SCAN, with Bader's analysis of the density", "program": "our DFT code", "known_error": "In our tests on ten compounds of lanthanides with 4f in the core, our DFT code's charge on the lanthanide was 0.03 to 0.08 e higher than VASP's, and no other element's differed by more."}, "notes": ["A Bader charge is not an oxidation state: in a salt it's usually smaller, and in an alloy it also counts how the atoms share the space.", "Our own script averages the atoms' charges, and gives any maximum of the density on a bond between two like atoms of a non-metal or metalloid to those atoms.", "The remaining notes are on the crystal's structure and ground state.", "Pr is calculated as trivalent, with its 4f electrons held in the core, so their moment and levels are left out. Its PAW file is pslibrary's, regenerated with an added f projector that was set by agreement with VASP.", "Pr's filled 4f level can really lie above the anions' bands, and narrow the gap greatly.", "r²SCAN can choose the wrong magnetic order, or give one to a crystal that really has none."], "caution": "The crystal's structure or ground state is in some doubt; see the notes after the results.", "structure": {"cell": {"a": 10.426, "b": 6.018, "c": 6.074, "beta": 125.27}, "sites": [["Ba", "4i", 0.2482, 0, 0.7453], ["Pr", "2a", 0, 0, 0], ["Ru", "2d", 0, 0.5, 0.5], ["O", "4i", 0.273, 0, 0.2243], ["O", "8j", 0.0258, 0.2707, 0.2998]], "relaxed_in": "r²SCAN", "starting_structure": "a calculated one from the Materials Project"}, "values": {"mean_charges_e": {"Ba": 1.58, "Pr": 2.15, "Ru": 2.16, "O": -1.24}, "mean_basin_volumes_Å3": {"Ba": 23.4, "Pr": 16.2, "Ru": 9.7, "O": 13.8}}, "ground_state": {"method": "r²SCAN", "program": "our DFT code", "energy_above_hull_meV_per_atom": 0, "magnetic_order_without_4f_moments": "antiferromagnetic"}, "notes_on_the_results": {"notes": ["The remaining notes are on the crystal's structure and ground state.", "The crystal's relaxation began in space group P2_1/c with 20 atoms in the primitive cell, and ended within 0.03 Å of the higher symmetry of space group C2/m.", "Without a U, the gap in r²SCAN of a compound with moments on an open d shell can be several times too narrow.", "The ground state leaves out spin–orbit coupling, which is strong on Ru, and can change or remove the moments, and with them the order and any gap."]}, "run_times": {"this_property": ["Our DFT code, r²SCAN single point with Bader charges (20 atoms, 108 k-points, spin-polarised): 38 s on 16 vCPUs (AMD EPYC)."]}}